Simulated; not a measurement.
{"formula": "InAm2NbO7", "space_group": "Imma", "property": "relaxed structure and formation energy", "method": {"name": "r²SCAN", "program": "dft", "known_error": "On compounds of Pa to Cm in our tests, with or without rVV10, it missed over 50 measured formation enthalpies by 0.07 to 0.08 eV per atom and 147 volumes by 2.2% on average."}, "notes": ["DFT took every step of the relaxation. No distortion of lower symmetry was looked for, except any that an order of spins or orbitals brings, so the crystal may be unstable against one.", "The values with spin–orbit coupling rest on a further run, with no atom moved and the spins started along c. All the others leave it out. With Pa to Cm we haven't tested the coupling's effect on the formation energy against measurement, and it can differ much between functionals and between programs.", "The hull is built from a list of measured and predicted phases of these elements, in the same method. Most of those were relaxed by a learned potential and then loosely by DFT, which in a few left the potential's cell as it was.", "In our tests the cohesive energies of 22 transition metals missed by 0.4 eV per atom on average, and a compound carries its elements' errors in proportion.", "In our tests the cohesive energies of Th to Cm missed by up to 1 eV per atom.", "The density takes Am's mass number as 243.", "A label such as Am1 counts that element's sites, in the structure's order.", "Our list of phases has no other structure of this formula, so none was compared.", "Nearly all the compounds of Am from which the hull is built are copies of like elements' compounds, so a missing competing phase is likelier than usual.", "A partly filled 5f shell has several states in r²SCAN, and a calculation can end in one that is up to 0.1 eV per atom above the lowest, with another gap and another ranking of the magnetic orders. In our tests against measurement, r²SCAN bound trivalent americium too weakly, by about 0.8 eV for each Am atom, and tetravalent by 0.4. So it can make americium divalent where it really isn't.", "The moments on americium are the spins alone, without the orbital moment. In trivalent americium, the usual kind, the orbital moment cancels the spin, so americium may really have no moment.", "Americium has no stable isotope, so this crystal is radioactive.", "Its two gaps alone don't show whether spin–orbit coupling has inverted the bands.", "r²SCAN can choose the wrong magnetic order, or give one to a crystal that really has none."], "structure": {"cell": {"a": 7.362, "b": 7.604, "c": 10.609}, "sites": [["In", "4c", 0.25, 0.25, 0.25], ["Am", "4a", 0, 0, 0], ["Am", "4d", 0.25, 0.25, 0.75], ["Nb", "4b", 0, 0, 0.5], ["O", "4e", 0, 0.25, 0.1473], ["O", "4e", 0, 0.25, 0.5582], ["O", "4e", 0, 0.25, 0.8719], ["O", "16j", 0.1991, 0.0283, 0.3758]], "relaxed_in": "r²SCAN", "before_relaxation": {"source": "a guess, made by putting other elements into another crystal's structure, with its cell estimated from like compounds, by learned potentials and a fit to DFT's volumes", "space_group": "Imma", "cell": {"a": 7.403, "b": 7.6, "c": 10.625}, "sites": [["In", "4c", 0.25, 0.25, 0.25], ["Am", "4a", 0, 0, 0], ["Am", "4d", 0.25, 0.25, 0.75], ["Nb", "4b", 0, 0, 0.5], ["O", "4e", 0, 0.25, 0.149], ["O", "4e", 0, 0.25, 0.5612], ["O", "4e", 0, 0.25, 0.8726], ["O", "16j", 0.1985, 0.0278, 0.3758]]}}, "values": {"formation_energy_eV_per_atom": -2.893, "energy_above_hull_meV_per_atom": 8, "cohesive_energy_eV_per_atom": 5.92, "band_gap_eV": 0.34, "gap_is_direct": false, "least_direct_gap_eV": 0.35, "density_g_per_cm3": 9.01, "volume_Å3_per_atom": 13.5, "magnetic_order": "ferromagnetic", "kind_of_order_is_decided_in_this_method": true, "net_moment_μB_per_formula_unit": 12.0, "formation_energy_with_spin_orbit_eV_per_atom": -2.912, "band_gap_with_spin_orbit_eV": 0.3, "dimensions_of_bonding": 3, "is_polar": false, "nearest_neighbours_Å": {"Nb–O": 1.98, "In–O": 2.14, "Am–O": 2.25}, "neighbours": {"In": "6 O (2 at 2.14 and 4 at 2.18 Å) [InO₆ octahedron, angles 79 to 101°]", "Am1": "8 O (2 at 2.34, 2 at 2.46 and 4 at 2.59 Å) [AmO₈ cube]", "Am2": "8 O (2 at 2.25, 4 at 2.53 and 2 at 2.74 Å, the nearest two 180° apart)", "Nb": "6 O (4 at 1.98 and 2 at 2.00 Å) [NbO₆ octahedron, angles 84 to 96°]", "O1": "2 In at 2.14 Å (119° apart) and 2 Am at 2.46 Å", "O2": "2 Nb at 2.00 Å (144° apart) and 2 Am at 2.74 Å", "O3": "4 Am (2 at 2.25 and 2 at 2.34 Å)", "O4": "1 Nb at 1.98 Å, 1 In at 2.18 Å (Nb–O–In 128°) and 2 Am at 2.53 and 2.59 Å"}, "shortest_distances_of_other_pairs_Å": {"In–In": 3.68, "Am–Am": 3.68, "Am–Nb": 3.68, "In–Am": 3.75, "In–Nb": 3.75, "Nb–Nb": 3.8}, "lowest_mixture_of_other_formulas": [{"formula": "Am3NbO7", "space_group": "Cmcm", "share_of_atoms": 0.5, "formation_energy_eV_per_atom": -3.226, "structure_is_by_analogy": true}, {"formula": "AmNbO4", "space_group": "C2/c", "share_of_atoms": 0.273, "formation_energy_eV_per_atom": -3.183, "structure_is_by_analogy": true}, {"formula": "In2O3", "space_group": "Ia-3", "share_of_atoms": 0.227, "formation_energy_eV_per_atom": -1.851, "structure_is_from": "the Materials Project"}], "energy_above_that_mixture_meV_per_atom": 8}, "notes_on_the_results": {"notes": ["Through its 6 O, In shares edges with 6 Am, and corners with 2 In (In–O–In 119°) and 4 Nb. Through its 8 O, Am1 shares edges with 4 In, 6 Am and 2 Nb. Through its 8 O, Am2 shares edges with 2 In, 6 Am and 4 Nb. Through its 6 O, Nb shares edges with 6 Am, and corners with 4 In and 2 Nb (Nb–O–Nb 144°).", "The formation energy is relative to tetragonal In, distorted double hcp Am (antiferromagnetic in r²SCAN, unlike the real metal), bcc Nb and O₂ molecules.", "The relaxed crystal is itself among the listed phases, one built by analogy with a form of Nd₂InNbO₇.", "The band gap is indirect, from Γ to the zone-boundary point k = (0.5, 0, 0.5). Both edges of the gap belong to the majority spin. The least direct gap within one spin lies at Γ. r²SCAN puts the filled 5f levels of americium too high and the empty ones too low, so the real gap may be much wider than r²SCAN's, as it was by 1.5 to 2 eV in our tests of three dioxides. Here k is in the reciprocal axes of the conventional cell."]}, "run_times": {"relaxation_and_ground_state": ["r²SCAN single point, 5 runs (22 atoms, spin-polarised): from 58 s (3×3×3 k-mesh) to 89 s (4×4×4 k-mesh, light settings) on 4 vCPUs (Intel Xeon), summing to 5.9 min.", "r²SCAN single point, 14 runs (spin-polarised): from 21 s (22 atoms, 48 k-points, light settings) to 3.6 min (44 atoms, 64 k-points) on 16 vCPUs (Intel Xeon), summing to 15 min.", "r²SCAN relaxation, 2 runs (22 atoms, spin-polarised): 94 s (72 k-points, 6 steps) and 3.8 min (128 k-points, 4 steps) on 16 vCPUs (Intel Xeon).", "r²SCAN single point with band energies, 3 runs (22 atoms, spin-polarised): from 32 s (48 k-points, bands at 16 k-points) to 73 s (128 k-points, bands at 72 k-points) on 16 vCPUs (Intel Xeon), summing to 3.0 min.", "r²SCAN+SOC single point with band energies, 2 runs (22 atoms, 48 k-points): 5.3 min (bands at 16 k-points) and 6.8 min (with a search for the band edges over many further k-points) on 16 vCPUs.", "Together these used 9.9 vCPU-hours."]}}